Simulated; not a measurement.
{"formula": "NaMgAuTe2", "space_group": "P2/c", "property": "Bader charges", "method": {"name": "r²SCAN+rVV10, with Bader's analysis of the density", "program": "our DFT code", "known_error": "In our tests on over 100 crystals, our DFT code's and VASP's mean charges of an element differed by 0.01 e in the median, and by about 0.3 e at most, in perchlorates, where our DFT code's match a calculation with all the electrons."}, "notes": ["A Bader charge is not an oxidation state: in a salt it's usually smaller, and in an alloy it also counts how the atoms share the space.", "Our own script averages the atoms' charges, and gives any maximum of the density on a bond between two like atoms of a non-metal or metalloid to those atoms.", "The values leave out spin–orbit coupling.", "The remaining notes are on the crystal's structure and ground state.", "The gap in r²SCAN+rVV10 is typically 20 to 30% too narrow, by our tests.", "With spin–orbit coupling a gap in r²SCAN+rVV10 is usually too narrow, so it needn't be nearer the real one than the gap without."], "values": {"mean_charges_e": {"Na": 0.86, "Mg": 1.64, "Au": -0.53, "Te": -0.98}, "mean_basin_volumes_Å3": {"Na": 10.7, "Mg": 7.0, "Au": 32.1, "Te": 47.0}}, "structure": {"cell": {"a": 7.381, "b": 5.204, "c": 7.633, "beta": 101.44}, "sites": [["Na", "2e", 0, 0.3556, 0.25], ["Mg", "2f", 0.5, 0.9721, 0.25], ["Au", "2b", 0.5, 0.5, 0], ["Te", "4g", 0.2295, 0.1759, 0.9633]], "relaxed_in": "r²SCAN+rVV10", "starting_structure": "a calculated one from the Alexandria database"}, "ground_state": {"method": "r²SCAN+rVV10", "program": "our DFT code", "energy_above_hull_meV_per_atom": 47, "magnetic_order": "none"}, "run_times": {"this_property": ["Our DFT code, r²SCAN+rVV10 single point with Bader charges (10 atoms, 128 k-points): 54 s on 4 vCPUs (Intel Xeon)."]}}